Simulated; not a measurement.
{"formula": "C6H4Cu2N4S2", "space_group": "P2_1/c", "property": "effective masses", "method": {"name": "r²SCAN+rVV10 without spin–orbit coupling or phonons, as the bare bands' conductivity masses, averaged over each edge's carriers at 300 K", "program": "The DFT code and BoltzTraP2 26.3.1"}, "notes": ["A carrier's mass is the harmonic mean over directions.", "The distance to the next band is the least at one k-point, among the states within 0.1 eV of the edge.", "Coordinates of k are in the reciprocal axes of the conventional cell.", "The remaining notes are on the crystal's structure and ground state.", "r²SCAN+rVV10 puts Cu's and Ag's filled d levels too high, so such a compound's gap is typically 0.6 to 1.1 eV too narrow, and can close."], "caution": "Some of these results are doubtful; see the notes after them.", "values": {"electron_mass_mₑ": 5.1, "electron_masses_by_direction_mₑ": {"at 2° from a": 2.0, "along b": 18, "at 2° from the normal to the ab plane": 38}, "electron_density_of_states_mass_mₑ": 8.8, "effective_density_of_conduction_states_at_300_K_per_cm3": 6.6e+20, "conduction_bottom_at": "near k = (0.52, 0, −0.3)", "distance_to_the_next_conduction_band_eV": 0.0, "hole_mass_mₑ": 1.9, "hole_masses_by_direction_mₑ": {"at 8° from a": 0.97, "at 8° from the normal to the ab plane": 2.5, "along b": 8.4}, "hole_density_of_states_mass_mₑ": 3.5, "effective_density_of_valence_states_at_300_K_per_cm3": 1.7e+20, "valence_top_at": "zone-boundary point k = (0.5, 0, 0)", "distance_to_the_next_valence_band_eV": 0.0}, "structure": {"cell": {"a": 5.729, "b": 13.639, "c": 6.394, "beta": 113.13}, "sites": [["Cu", "4e", 0.1814, 0.1785, 0.1295], ["C", "4e", 0.2498, 0.5034, 0.8814], ["C", "4e", 0.3729, 0.5753, 0.0383], ["C", "4e", 0.3979, 0.6705, 0.5586], ["N", "4e", 0.1757, 0.6681, 0.4734], ["N", "4e", 0.3751, 0.0725, 0.3419], ["H", "4e", 0.0464, 0.5064, 0.7845], ["H", "4e", 0.2692, 0.6365, 0.0685], ["S", "4e", 0.29, 0.1734, 0.8188]], "relaxed_in": "r²SCAN+rVV10", "starting_structure": "a measured one from the Crystallography Open Database"}, "ground_state": {"method": "r²SCAN+rVV10", "program": "dft", "energy_above_hull_meV_per_atom": 268, "magnetic_order": "none"}, "notes_on_the_results": {"notes": ["Two bands meet at the valence top.", "The gap of these bands, 1.06 eV, is well under HSE06's with spin–orbit coupling, 2.05, so their edges may be other states than the real ones, or have other shapes."], "on_the_method": {"known_error": "We have no test on bands as narrow as its electrons', whose masses depend strongly on the functional, and whose real carriers often hop as small polarons."}}, "run_times": {"this_property": ["r²SCAN+rVV10 single point with band energies, 6 runs (36 atoms, 24 k-points): from 8 s (bands at 1 k-point) to 34 s (bands at 320 k-points) on 16 vCPUs (AMD EPYC), summing to 2.4 min.", "BoltzTraP2, band interpolation and Boltzmann transport (36 atoms, 6 bands, 463 irreducible k-points): 4 s on 4 vCPUs (AMD EPYC).", "Together these used 39 vCPU-minutes."]}}